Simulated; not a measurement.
{"formula": "Zn2WMoO6", "space_group": "P2_1/c", "property": "relaxed structure and formation energy", "method": {"name": "r²SCAN+U (U = 3 eV on W and 2.7 eV on Mo)", "program": "dft", "known_error": "On oxides and halides with a U in our tests, it missed measured formation enthalpies by 0.03 eV per atom and volumes by 1% on average. Its competing phases and elements may have used any of our builds. Put on one zero, their energies agreed within 0.13 meV per atom in nine of ten, but about one magnetic run in fifty ended in another state."}, "notes": ["A learned potential took the relaxation's first steps, and DFT finished it. No distortion of lower symmetry was looked for, except any that an order of spins or orbitals brings, so the crystal may be unstable against one.", "The values with spin–orbit coupling rest on a further run, with no atom moved and the spins started along c. All the others leave it out.", "The hull is built from a list of measured and predicted phases of these elements, in the same method. Most of those were relaxed by a learned potential and then loosely by DFT, which in a few left the potential's cell as it was.", "The energies of the metals with a U, and of O₂, F₂ and Cl₂, each have a shift that is fitted to measured formation enthalpies.", "A label such as O1 counts that element's sites, in the structure's order.", "The formation energy is relative to hcp Zn, W's fitted energy, Mo's fitted energy and O₂'s fitted energy.", "The formation energy isn't corrected for spin–orbit coupling.", "The gap in r²SCAN+U may be too narrow, but a U on Mo or W can also open a gap in a crystal that is really a metal.", "The magnetic orders were compared without spin–orbit coupling, which is strong on W, and can change which is lowest.", "r²SCAN+U can choose the wrong magnetic order, or give one to a crystal that really has none."], "caution": "Some of these results are doubtful; see the notes after them.", "structure": {"cell": {"a": 5.278, "b": 5.291, "c": 9.305, "beta": 123.53}, "sites": [["Zn", "4e", 0.2681, 0.0217, 0.7511], ["W", "2a", 0, 0, 0], ["Mo", "2d", 0.5, 0, 0.5], ["O", "4e", 0.0818, 0.1784, 0.424], ["O", "4e", 0.2581, 0.6581, 0.4397], ["O", "4e", 0.3588, 0.1057, 0.2403]], "relaxed_in": "r²SCAN+U (U = 3 eV on W and 2.7 eV on Mo)", "before_relaxation": {"source": "a calculated one from the Alexandria database", "space_group": "P2_1/c", "cell": {"a": 5.368, "b": 5.381, "c": 9.484, "beta": 123.57}, "sites": [["Zn", "4e", 0.2679, 0.0216, 0.7514], ["W", "2a", 0, 0, 0], ["Mo", "2d", 0.5, 0, 0.5], ["O", "4e", 0.0809, 0.1782, 0.4237], ["O", "4e", 0.259, 0.6581, 0.4394], ["O", "4e", 0.3584, 0.1038, 0.2404]]}}, "values": {"formation_energy_eV_per_atom": -1.868, "energy_above_hull_meV_per_atom": 83, "band_gap_eV": 1.37, "gap_is_direct": true, "least_direct_gap_eV": 1.37, "density_g_per_cm3": 7.77, "volume_Å3_per_atom": 10.83, "magnetic_order": "ferromagnetic", "kind_of_order_is_decided_in_this_method": true, "net_moment_μB_per_formula_unit": 4.0, "band_gap_with_spin_orbit_eV": 1.38, "dimensions_of_bonding": 3, "is_polar": false, "nearest_neighbours_Å": {"W–O": 1.93, "Zn–O": 1.97, "Mo–O": 2.1}, "neighbours": {"Zn": "8 O (4 at 1.97 to 2.04 and 4 at 2.67 to 2.88 Å) [3 more O at 3.36 to 3.45 Å]", "W": "6 O (2 at 1.93, 2 at 1.98 and 2 at 2.05 Å) [WO₆ octahedron, angles 84 to 96°]", "Mo": "6 O (2 at 2.10, 2 at 2.13 and 2 at 2.17 Å) [MoO₆ octahedron, angles 82 to 98°]", "O1": "3 Zn (1 at 1.97, 1 at 2.76 and 1 at 2.80 Å), 1 W at 1.98 Å and 1 Mo at 2.13 Å", "O2": "1 W at 1.93 Å, 2 Zn at 2.02 and 2.67 Å and 1 Mo at 2.10 Å", "O3": "2 Zn at 2.04 Å, 1 W at 2.05 Å and 1 Mo at 2.17 Å"}, "shortest_distances_of_other_pairs_Å": {"Zn–Mo": 3.18, "Zn–W": 3.2, "Zn–Zn": 3.61, "W–Mo": 3.74}, "lowest_mixture_of_other_formulas": [{"formula": "WMoO4", "space_group": "Cmmm", "share_of_atoms": 0.6, "formation_energy_eV_per_atom": -2.111, "structure_is_by_analogy": true}, {"formula": "ZnO", "space_group": "P6_3mc", "share_of_atoms": 0.4, "formation_energy_eV_per_atom": -1.71, "structure_is_from": "the Materials Project"}], "energy_above_that_mixture_meV_per_atom": 83}, "notes_on_the_results": {"notes": ["Through its 8 O, Zn shares faces with 1 W and 1 Mo, edges with 4 Zn, 2 W and 2 Mo, and corners with 6 Zn, 1 W and 1 Mo. Through its 6 O, W shares faces with 2 Zn, edges with 4 Zn, and corners with 2 Zn and 6 Mo. Through its 6 O, Mo shares faces with 2 Zn, edges with 4 Zn, and corners with 2 Zn and 6 W.", "Another structure of this formula, one from the Materials Project in space group P1, lies 4 meV per atom below the crystal, which counts as a tie, and its volume is about 4% larger.", "Occupations of the d shells' natural orbitals, out of 1 for each spin, with U = 2.7 eV on Mo and 3 eV on W: W, majority 0.97, 0.38, 0.36, 0.34, 0.33 and minority 0.36, 0.34, 0.26, 0.24, 0.17; Mo, majority 0.98 × 2, 0.96, 0.31, 0.29 and minority 0.25, 0.24, 0.11, 0.10, 0.08.", "The electrons with a U may settle in several states, and this is the lowest that a search found in this cell.", "The band gap is direct, at the zone-boundary point k = (0.5, 0, 0). Both edges of the gap belong to the majority spin. The valence bands are as high at a point near k = (0.48, 0.01, −0.13), to within 0.01 eV. Here k is in the reciprocal axes of the conventional cell."]}, "run_times": {"relaxation_and_ground_state": ["The learned potential PET-MAD, first guess at the structure, which DFT may not use (20 atoms): 14 s on 4 vCPUs (AMD EPYC).", "r²SCAN+U single point, 8 runs (20 atoms): from 11 s (48 k-points, light settings) to 24 s (48 k-points, spin-polarised) on 4 vCPUs (AMD EPYC), summing to 2.2 min.", "r²SCAN+U single point, 18 runs (spin-polarised): from 10 s (20 atoms, 48 k-points, light settings) to 58 s (40 atoms, 100 k-points) on 16 vCPUs (AMD EPYC), summing to 6.6 min.", "r²SCAN+U search for the lowest filling of the orbitals, 2 runs (20 atoms, spin-polarised, light settings): 13 s (12 k-points) and 4.7 min (18 k-points) on 4 vCPUs (AMD EPYC).", "r²SCAN+U relaxation, 3 runs (spin-polarised): from 21 s (20 atoms, 48 k-points, 5 steps) to 91 s (40 atoms, 100 k-points, 5 steps) on 16 vCPUs (AMD EPYC), summing to 2.4 min.", "r²SCAN+U single point with band energies, 4 runs (20 atoms, spin-polarised): from 12 s (36 k-points, bands at 18 k-points) to 32 s (200 k-points, bands at 96 k-points) on 16 vCPUs (AMD EPYC), summing to 95 s.", "r²SCAN+U+SOC single point with band energies (20 atoms, 36 k-points, bands at 18 k-points): 26 s on 16 vCPUs (AMD EPYC).", "Together these used 3.4 vCPU-hours."]}}